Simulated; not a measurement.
{"formula": "ZnCr2Te4", "space_group": "Fd-3m", "property": "surface energy and work function", "of": {"face": "(1 1 1)", "termination": "half a plane of Cr, with Zn at 0.82 Å beneath it as cut"}, "method": {"name": "r²SCAN+rVV10 on a slab", "program": "dft", "known_error": "In our r²SCAN tests on four faces of Fe and Ni, work functions were 0.25 to 1.0 eV too low, and Fe's mean surface energy matched measurement; other magnets' are untested."}, "notes": ["The slab was started in the crystal's magnetic order, and no other was tried at the face.", "The surface stress is rough: in our test on one face of a metal, it went from 0.8 to 1.9 N/m with the mesh and the thickness.", "The moments are sizes, for each element's outermost atoms, however deep those lie. Each is within a sphere whose radius is about 0.4 of its atom's shortest bond, so a change in that bond at the face changes the value by that alone.", "The cut leaves half of one plane on each side, and a face that ends in a whole plane can have very different values.", "The cut breaks 5.4 Cr–Te (2.74 Å) and 3.6 Zn–Te (2.64 Å) bonds per nm², for the two new faces together.", "The slab is bare and stoichiometric. A learned potential (PET-OMat) chose its cut and starting positions, from which r²SCAN+rVV10 relaxed it. A reconstruction may have been missed, and no other thickness was tried.", "The values leave out spin–orbit coupling.", "The remaining notes are on the crystal's structure and ground state.", "r²SCAN+rVV10 can give a metal moments that are too large, or that the real one lacks, and can choose the wrong order."], "caution": "Some of these results are doubtful; see the notes after them.", "values": {"surface_energy_J_per_m2": 0.68, "work_function_eV": 4.71, "tensile_surface_stress_averaged_over_directions_N_per_m": 0.0, "outer_atoms_move_out_from_slab_middle_A": {"Cr": -0.26}, "moment_within_spheres_of_topmost_atoms_μB": {"Cr": 3.82}, "their_moment_within_spheres_in_the_crystal_μB": {"Cr": 3.11}}, "structure": {"origin_choice": 2, "cell": {"a": 11.343}, "sites": [["Zn", "8a", 0.125, 0.125, 0.125], ["Cr", "16d", 0.5, 0.5, 0.5], ["Te", "32e", 0.2592, 0.2592, 0.2592]], "relaxed_in": "r²SCAN+rVV10", "starting_structure": "a calculated one, made by putting other elements into a structure from the Materials Project or the Crystallography Open Database and relaxing it with the learned potential PET-OMat", "slab": {"atoms": 56, "thickness_A": 13.1, "surface_cell": {"a": 8.02, "b": 13.89, "gamma": 90.0}}}, "ground_state": {"method": "r²SCAN+rVV10", "program": "dft", "energy_above_hull_meV_per_atom": 0, "magnetic_order": "ferromagnetic"}, "notes_on_the_results": {"notes": ["Relaxing moves Zn atoms by up to 1.1 Å, so the values are of a face that has rearranged, and may no longer end as it was cut.", "Another cut of this face gives 0.73 J/m², as the mean of its two sides.", "The remaining notes are on the crystal's structure and ground state.", "The ground state's bands, in r²SCAN+rVV10, touch or overlap only slightly, and that functional can close a real gap.", "Spin–orbit coupling takes the ground state's density of states at the Fermi level from 0.02 to 0.11 per eV per atom."]}, "run_times": {"this_property": ["The learned potential PET-OMat, first guess at the structure, which DFT may not use (14 atoms): 9 s on 4 vCPUs (Intel Xeon).", "The learned potential PET-OMat, screening and relaxations of candidate slabs, 3 runs (at most 96 atoms): from 73 s (1 face) to 3.6 min (8 faces) on 16 vCPUs, summing to 6.3 min.", "r²SCAN+rVV10 relaxation in a fixed cell, 5 runs (spin-polarised, cell with vacuum): from 57 s (28 atoms, 25 k-points, 5 steps) to 5.1 min (42 atoms, 20 k-points, 6 steps) on 16 vCPUs (AMD EPYC), summing to 12 min.", "r²SCAN+rVV10 single point, 9 runs (spin-polarised): from 49 s (28 atoms, 49 k-points, cell with vacuum) to 6.4 min (28 atoms, 280 k-points) on 16 vCPUs (AMD EPYC), summing to 20 min.", "Together these used 10 vCPU-hours.", "These runs were for 5 cuts of its faces together."]}}